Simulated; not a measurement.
{"formula": "Li2SrCu2N2", "space_group": "I4_1/amd", "property": "refractive index and optical absorption", "method": {"name": "r²SCAN by independent particles, moved to HSE06's gap, without excitons, local fields, phonons or spin–orbit coupling", "program": "dft", "known_error": "In our tests on 54 crystals with direct gaps over 1.2 eV, it missed the refractive index measured below the gap by 3% on average, while Abbe numbers were about a quarter too high, and absorption near the edge was often only half the measured."}, "notes": ["The onsets share the error of HSE06's gap. In our tests on 80 compounds of Cu or Ag, HSE06 missed the measured gap by 0.35 eV on average, and was usually too narrow.", "Coordinates of k are in the reciprocal axes of the conventional cell."], "caution": "Some of these results are doubtful; see the notes after them.", "values": {"refractive_index_at_long_wavelengths": 2.96, "electronic_permittivity": 8.75, "refractive_index_at_589_nm": 2.89, "refractive_index_at_589_nm_by_polarisation": {"across c": 3.02, "along c": 2.71}, "birefringence_at_long_wavelengths": 0.544, "birefringence_at_589_nm": 0.307, "abbe_number": null, "onset_of_direct_absorption_at_1_per_μm_eV": 1.12, "onset_above_band_gap_eV": 0.2, "onset_of_direct_absorption_at_10_per_μm_eV": 1.31, "direct_absorption_at_589_nm_per_μm": 20, "efficiency_of_an_ideal_solar_cell_0.5_μm_thick_by_direct_absorption_percent": 25.1}, "structure": {"origin_choice": 2, "cell": {"a": 3.681, "c": 27.804}, "sites": [["Li", "8e", 0, 0.25, 0.7722], ["Sr", "4a", 0, 0.75, 0.125], ["Cu", "8e", 0, 0.25, 0.3036], ["N", "8e", 0, 0.25, 0.0555]], "relaxed_in": "r²SCAN", "starting_structure": "a calculated one, made by putting other elements into a structure from the Materials Project or the Crystallography Open Database and relaxing it with the learned potential PET-OMat"}, "ground_state": {"method": "r²SCAN", "program": "dft", "energy_above_hull_meV_per_atom": 2, "magnetic_order": "none"}, "notes_on_the_results": {"notes": ["Every transition is moved up by 0.83 eV, which makes the least direct gap 1.12 eV, as in HSE06. The band gap in HSE06 is 0.92 eV, and without phonons nothing is absorbed between the two.", "The transition across r²SCAN's least direct gap, at the zone-boundary point k = (0.5, 0.5, 0), is weak: its Kane energy 2|p|²/m is 0.22 eV, as a mean over polarisations (0.30 across c and 0.06 along c). Several states lie at each end, and the Kane energy is summed over those at one end. The first transition at that point whose mean Kane energy is 1 eV or more lies 0.16 eV higher.", "The polarisations' onsets lie close together: their spread, from where one reaches 1 per μm to where all do, is 0.03 eV.", "Up to 8 eV, the mean ε₂, smoothed by 0.1 eV, has peaks of 7.7 at 2.4 eV and 7.9 at 5.0 eV.", "Light of 589 nm lies above the direct gap, so the index there is the real part of a complex one, which we haven't tested and which can change fast with the wavelength. The mean index doesn't rise from 656 nm to 486, where it is 2.96 and 2.23, so it has no Abbe number.", "Sunlight (AM1.5G) offers 52.1 mA/cm² above the band gap of 0.92 eV, of which a film 500 nm thick on a mirror, with no reflection at its front, absorbs 43.6 by direct transitions. With only the radiative loss of a perfect absorber with that gap, a film's efficiency would be 25.1%. That is as uncertain as the absorption near the edge.", "The shift exceeds the gap that it corrects, so the strength of the absorption near the edge is uncertain.", "The remaining notes are on the crystal's structure and ground state.", "In r²SCAN, a gap as narrow as this crystal's is often half the real one, or less."]}, "run_times": {"this_property": ["HSE06 single point with band energies (14 atoms, 81 k-points, bands at 4 k-points): 22 s on 16 vCPUs (AMD EPYC).", "HSE06 single point (14 atoms, 81 k-points): 26 s on 16 vCPUs (Intel Xeon).", "r²SCAN single point with independent-particle optics (14 atoms, 200 k-points, 116 bands, k·p interpolation between the k-points): 30 s on 4 vCPUs (AMD EPYC).", "r²SCAN single point with independent-particle optics (14 atoms, 200 k-points, 1 k-point for the optics, 27 empty bands): 25 s on 4 vCPUs (Intel Xeon).", "Together these used 16 vCPU-minutes."]}}